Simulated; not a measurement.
{"series": "Capture at the levels of B_C–S_C in 4H-SiC", "what_changes": "the charge", "about": "These values are gathered from the members' own records, and the series may have further members that aren't given here. A pair of members is compared in the methods that have both. The methods disagree on it if two put it in opposite orders, each by more than any stated margin, and it's otherwise too close to tell if one is within that margin. Signs are counted likewise. A percentage is null where the mean size is within the margin. Agreement between methods doesn't show that they're right.", "quantities": [{"quantity": "the level above the valence band, in eV", "methods_and_checks": ["DFT, in supercells of 120 to 224 sites, with the screened hybrid HSE06, r²SCAN with 1/ε∞ of exact exchange (DD-r²SCAN), the middle-range hybrid HISS and plain r²SCAN. Each has its own band edges and its own curves, along the line between the two charges' minima. A small v is a vacancy. HSE06's levels passed their lab check, missing 55 measured ones, mostly in Si, Ge and GaN, by 0.13 eV on average (10% of the gap), while HISS's and r²SCAN's failed it. HSE06's differences within a host missed by 0.14 eV, nearly their own mean size, its only three in oxides were about 0.4 eV too shallow, and no gate oxide or silicon nitride was checked."], "members": [{"member": "(+1/0)", "note": "It lies on the hexagonal site of C and the quasi-cubic site of C. Its own record has further notes.", "HSE06": 2.91, "DD-r²SCAN": 3.01, "HISS": 3.33, "r²SCAN": 2.41}, {"member": "(0/-1)", "note": "It lies on the hexagonal site of C and the quasi-cubic site of C. It's outside the gap in r²SCAN.", "HSE06": 3.06, "DD-r²SCAN": 3.24, "HISS": 3.47, "r²SCAN": 2.65}], "agreement": {"margin": 0.03, "all methods": {"on_each_member's_sign": {"agree": 2, "disagree": 0}, "on_each_pair's_order": {"agree": 1, "disagree": 0}}, "DD-r²SCAN against HSE06": {"on_each_member's_sign": {"agree": 2, "disagree": 0}, "on_each_pair's_order": {"agree": 1, "disagree": 0}, "mean_difference": 0.14, "mean_absolute_difference_as_percent_of_the_mean_size": 4.7, "mean_absolute_difference_in_changes_between_members_as_percent_of_their_mean_size": 53.3}, "HISS against HSE06": {"on_each_member's_sign": {"agree": 2, "disagree": 0}, "on_each_pair's_order": {"agree": 1, "disagree": 0}, "mean_difference": 0.415, "mean_absolute_difference_as_percent_of_the_mean_size": 13.9, "mean_absolute_difference_in_changes_between_members_as_percent_of_their_mean_size": 6.7}, "r²SCAN against HSE06": {"on_each_member's_sign": {"agree": 2, "disagree": 0}, "on_each_pair's_order": {"agree": 1, "disagree": 0}, "mean_difference": -0.455, "mean_absolute_difference_as_percent_of_the_mean_size": 15.2, "mean_absolute_difference_in_changes_between_members_as_percent_of_their_mean_size": 60.0}}}, {"quantity": "the mean of the two charges' relaxation energies, in eV", "methods_and_checks": ["DFT, in supercells of 120 to 224 sites, with the screened hybrid HSE06, r²SCAN with 1/ε∞ of exact exchange (DD-r²SCAN), the middle-range hybrid HISS and plain r²SCAN. Each has its own band edges and its own curves, along the line between the two charges' minima. A small v is a vacancy. These missed their lab check: 20 in HSE06, mostly in GaN, were too large by 0.17 eV on average (53% of their mean), as an offset and not a factor, though changes within a host were good to 28%."], "members": [{"member": "(+1/0)", "note": "It lies on the hexagonal site of C and the quasi-cubic site of C. Its own record has further notes. HSE06's, DD-r²SCAN's, HISS's and r²SCAN's rest on an extended curve.", "HSE06": 0.42, "DD-r²SCAN": 0.58, "HISS": 0.65, "r²SCAN": 0.44}, {"member": "(0/-1)", "note": "It lies on the hexagonal site of C and the quasi-cubic site of C.", "HSE06": 0.46, "DD-r²SCAN": 0.52, "HISS": 0.58, "r²SCAN": 0.41}], "agreement": {"margin": 0.03, "all methods": {"on_each_member's_sign": {"agree": 2, "disagree": 0}, "on_each_pair's_order": {"agree": 0, "disagree": 1}}, "DD-r²SCAN against HSE06": {"on_each_member's_sign": {"agree": 2, "disagree": 0}, "on_each_pair's_order": {"agree": 0, "disagree": 1}, "mean_difference": 0.11, "mean_absolute_difference_as_percent_of_the_mean_size": 25.0, "mean_absolute_difference_in_changes_between_members_as_percent_of_their_mean_size": 250.0}, "HISS against HSE06": {"on_each_member's_sign": {"agree": 2, "disagree": 0}, "on_each_pair's_order": {"agree": 0, "disagree": 1}, "mean_difference": 0.175, "mean_absolute_difference_as_percent_of_the_mean_size": 39.8, "mean_absolute_difference_in_changes_between_members_as_percent_of_their_mean_size": 275.0}, "r²SCAN against HSE06": {"on_each_member's_sign": {"agree": 2, "disagree": 0}, "on_each_pair's_order": {"agree": 0, "disagree": 0, "too_close_to_tell": 1}, "mean_difference": -0.015, "mean_absolute_difference_as_percent_of_the_mean_size": 8.0, "mean_absolute_difference_in_changes_between_members_as_percent_of_their_mean_size": 175.0}}}, {"quantity": "the classical barrier to capturing an electron, in eV, where the level is in the gap and the curves give one under 2.5", "methods_and_checks": ["DFT, in supercells of 120 to 224 sites, with the screened hybrid HSE06, r²SCAN with 1/ε∞ of exact exchange (DD-r²SCAN), the middle-range hybrid HISS and plain r²SCAN. Each has its own band edges and its own curves, along the line between the two charges' minima. A small v is a vacancy. These missed their lab check: half of 16 in HSE06 were 0.12 to 2.3 eV where the measured activation energy is under 0.09, so a high one doesn't show that the real capture is slow."], "members": [{"member": "(+1/0)", "note": "It lies on the hexagonal site of C and the quasi-cubic site of C. Its own record has further notes. HSE06's, DD-r²SCAN's, HISS's and r²SCAN's rest on an extended curve.", "HSE06": 0.0, "DD-r²SCAN": 0.0, "HISS": 0.02, "r²SCAN": 0.01}, {"member": "(0/-1)", "note": "It lies on the hexagonal site of C and the quasi-cubic site of C.", "HSE06": 0.08, "DD-r²SCAN": 0.02, "HISS": 0.05}], "agreement": {"margin": 0.03, "all methods": {"on_each_member's_sign": {"agree": 0, "disagree": 0, "too_close_to_tell": 2}, "on_each_pair's_order": {"agree": 0, "disagree": 0, "too_close_to_tell": 1}}, "DD-r²SCAN against HSE06": {"on_each_member's_sign": {"agree": 0, "disagree": 0, "too_close_to_tell": 2}, "on_each_pair's_order": {"agree": 0, "disagree": 0, "too_close_to_tell": 1}, "mean_difference": -0.03, "mean_absolute_difference_as_percent_of_the_mean_size": 75.0, "mean_absolute_difference_in_changes_between_members_as_percent_of_their_mean_size": 75.0}, "HISS against HSE06": {"on_each_member's_sign": {"agree": 1, "disagree": 0, "too_close_to_tell": 1}, "on_each_pair's_order": {"agree": 0, "disagree": 0, "too_close_to_tell": 1}, "mean_difference": -0.005, "mean_absolute_difference_as_percent_of_the_mean_size": 62.5, "mean_absolute_difference_in_changes_between_members_as_percent_of_their_mean_size": 62.5}}}]}